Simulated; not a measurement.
{"material": "amorphous SiO₂/largely crystalline HfO₂ with an oxide layer of 50% Ga and 50% Lu", "family": "dipole layers between amorphous silica and largely crystalline hafnia", "design": {"dopant": "Ga", "codopant": "Lu", "share": 50}, "added_cations_1e14_per_cm2": {"Ga": 3.63, "Lu": 3.63}, "method": "Learned potentials made this structure. NEP89 quenched the two films, and PET-MAD relaxed them, and then, with every mass set to 25 u, melted the middle of the stack at 5000 K, held it at 3200 K for 4.5 ps, cooled it to 1400 K in 9 ps and then to 100 K, and relaxed it. r²SCAN at 500 eV (PAW, Γ point, dipole correction) then relaxed it for up to 12 steps, towards 0.12 eV/Å. Atoms tagged 0 stayed where the potentials put them, and those tagged 2 moved as one body. The undoped stacks' and crystalline oxides' values were calculated beforehand in the DFT code, with the same PAW files. A threshold shift is the vacuum step of a blank, which is the same stack with a layer of HfO₂, less this stack's.", "check_against_measurements": "This method missed its check: for six elements, differences between mean shifts were 0.32 V off, where 0.25 was allowed and predicting no change gives 0.44. That supports a large change's direction, and not its size. The other quantities are unchecked. No measured shift was compared for Ga. No measured shift was compared for Lu.", "limits": "There is no silicon channel, gate metal or fixed charge, and the layer was put at the interface by hand. The potentials have no explicit long-range electrostatics. PET-MAD's energies favour large dipoles more than r²SCAN's do, so it probably exaggerates differences between layers. The slab's free faces can set its gap. The melt's height is fixed by an assumed volume for each oxide, which the added thickness mostly repeats.", "note": "This is one small glass. Its step scatters from glass to glass by 0.6 to 1.2 V, depending on the layer, so only the mean of many is a prediction. A state's shares are as the DFT code divides it among the atoms, and another division would give other shares.", "zero_of_the_shifts": "The blank only adds HfO₂ to HfO₂, which should shift nothing, yet its vacuum step lies 0.26 ± 0.05 V from that of the stack with no layer, for an unknown cause. So the zero of these shifts is unsure by about that much, and those from the blank were mostly more negative than the measured ones.", "threshold_shift_of_all_cells_V": {"mean": 0.022, "standard_error": 0.071, "cells": 127, "mean_from_the_stack_with_no_layer": 0.288}, "r2SCAN": {"vacuum_step_hafnia_less_silica_eV": -3.292, "slab_gap_eV": 2.391, "highest_filled_state_shares": {"O": 0.92, "Si": 0.04, "Hf": 0.0, "Ga": 0.0, "Lu": 0.04}, "lowest_empty_state_shares": {"O": 0.4, "Si": 0.0, "Hf": 0.6, "Ga": 0.01, "Lu": 0.0}, "threshold_shift_V": 2.544, "largest_force_left_eV_per_angstrom": 1.583, "dopants": {"Ga": {"effective_coordination_number": 4.32, "oxygen_bond_angstrom": 1.888, "share_of_its_oxygens_on_Si": 0.29, "share_of_its_oxygens_on_Hf": 0.71}, "Lu": {"effective_coordination_number": 5.57, "oxygen_bond_angstrom": 2.217, "share_of_its_oxygens_on_Si": 0.59, "share_of_its_oxygens_on_Hf": 0.45}}, "Si_O_Si_bridges": 39, "oxygens_on_one_Si": 19, "O_O_bonds": 0}, "structure_from_the_learned_potentials": {"cell_angstrom": [10.5, 10.5, 29.0], "elements": "O Si Si O Si Si O O O O O O O O Si Si O Si O O Si O Si O O O O O O O O O Si Si Si Si O Si O O O O O O O O O Si Si Si O O Si O Si Si Si O O Si O Si O O O O O O O O Si O O O O Hf O Hf Hf O O Hf O O Hf O O O O O O O O O Hf O O O O Hf Hf O Hf Hf Hf O O Hf O Hf O O Hf Hf Hf O Hf O Hf Hf O Hf O O O O O O O O O O O O Hf O O Hf O O Hf Hf O O O O O O Ga O O Ga O Lu O Lu Lu O Ga O O Ga O Lu", "tags": "00111101010010011110101010000111100000111001111110000100010111100000100121211221211121122222111212121221122221222221121211111112212111122221121211111111111111111111", "positions_angstrom": [[3.792, 8.636, 7.846], [7.759, 6.128, 6.112], [9.738, 1.023, 9.545], [9.971, 1.3, 12.649], [10.492, 8.755, 9.139], [4.726, 9.851, 10.906], [2.529, 9.743, 5.916], [4.443, 4.965, 10.06], [0.84, 8.974, 7.72], [9.676, 7.363, 9.046], [9.82, 1.981, 8.248], [0.315, 0.647, 6.228], [0.876, 8.794, 10.455], [5.934, 2.507, 5.822], [5.158, 8.145, 8.587], [8.647, 2.012, 12.038], [1.214, 10.478, 16.176], [3.159, 1.189, 9.247], [4.455, 3.642, 15.743], [5.305, 6.587, 8.204], [8.64, 1.684, 15.297], [7.894, 6.068, 7.724], [5.398, 3.951, 10.908], [7.062, 10.428, 5.776], [6.149, 2.876, 10.003], [6.581, 5.103, 5.664], [7.075, 1.338, 7.974], [5.059, 8.904, 5.539], [7.426, 7.683, 5.704], [5.034, 8.418, 10.166], [4.406, 9.754, 12.455], [8.485, 1.549, 10.485], [8.228, 4.998, 11.66], [0.003, 4.905, 6.251], [1.467, 10.311, 7.001], [2.9, 5.617, 6.046], [6.392, 8.9, 7.844], [5.436, 4.038, 6.13], [4.478, 3.281, 12.134], [3.118, 7.661, 14.284], [9.076, 3.658, 12.082], [0.161, 3.307, 6.098], [8.515, 2.015, 5.925], [6.591, 4.661, 11.775], [8.784, 0.148, 14.846], [0.61, 1.109, 10.332], [2.972, 2.532, 10.146], [2.51, 6.866, 15.502], [6.075, 1.441, 9.256], [7.073, 1.446, 6.356], [10.377, 5.223, 7.85], [4.625, 1.343, 8.554], [3.629, 8.592, 6.21], [8.634, 5.25, 10.109], [6.535, 8.962, 6.205], [9.963, 1.967, 6.628], [4.356, 5.309, 8.469], [5.968, 4.243, 17.748], [9.2, 5.596, 5.53], [2.833, 2.868, 11.746], [3.3, 10.452, 10.322], [2.811, 10.299, 16.459], [9.397, 9.988, 9.112], [1.372, 5.433, 5.578], [4.016, 4.548, 5.458], [2.956, 5.472, 7.671], [5.168, 4.098, 7.745], [2.117, 0.875, 8.075], [9.672, 9.302, 17.853], [3.246, 7.139, 5.638], [9.157, 5.873, 8.703], [9.452, 2.94, 14.76], [4.498, 7.409, 23.542], [9.398, 6.754, 18.424], [1.0, 10.223, 23.497], [9.934, 4.988, 19.358], [6.66, 7.054, 19.056], [1.0, 3.603, 22.007], [4.5, 8.855, 22.02], [1.508, 2.617, 15.542], [6.252, 5.018, 21.525], [7.918, 8.067, 17.751], [6.476, 5.104, 14.736], [7.285, 1.936, 12.886], [4.499, 3.602, 22.009], [2.662, 3.75, 17.804], [7.972, 4.243, 19.687], [6.251, 10.268, 21.535], [0.999, 4.968, 23.482], [7.997, 10.222, 23.496], [8.002, 4.969, 23.482], [2.75, 5.017, 21.526], [4.492, 3.79, 19.852], [8.712, 7.855, 15.728], [0.642, 7.937, 18.188], [7.997, 2.165, 23.538], [7.166, 2.277, 15.693], [7.997, 7.409, 23.54], [1.253, 7.679, 16.27], [6.248, 6.264, 23.112], [4.465, 2.541, 18.15], [4.497, 2.163, 23.54], [1.0, 8.856, 22.022], [2.733, 10.411, 19.436], [2.698, 4.957, 19.441], [2.75, 2.488, 21.724], [9.75, 7.742, 21.73], [7.999, 8.856, 22.021], [9.748, 10.268, 21.54], [6.114, 5.26, 19.499], [6.248, 7.742, 21.729], [2.748, 10.269, 21.537], [9.748, 6.263, 23.112], [9.748, 1.021, 23.121], [2.749, 6.264, 23.112], [8.15, 1.23, 19.413], [7.429, 6.867, 14.421], [0.999, 2.165, 23.536], [0.677, 2.07, 17.301], [6.248, 1.017, 23.119], [1.202, 8.944, 19.85], [10.191, 9.329, 15.233], [4.255, 6.288, 19.221], [4.489, 9.065, 19.81], [9.346, 1.455, 16.866], [6.114, 1.541, 17.971], [1.924, 5.407, 15.152], [9.748, 2.49, 21.726], [4.503, 10.221, 23.494], [8.014, 9.202, 19.821], [4.5, 4.968, 23.482], [6.327, 6.98, 16.633], [3.948, 10.075, 15.393], [1.234, 6.214, 19.035], [6.355, 0.104, 19.418], [9.75, 5.017, 21.524], [6.247, 2.489, 21.726], [7.998, 3.604, 22.007], [2.75, 7.743, 21.73], [1.034, 3.847, 19.98], [4.821, 7.867, 18.055], [2.749, 1.019, 23.12], [2.966, 9.136, 17.717], [0.999, 7.409, 23.541], [6.081, 8.09, 13.991], [4.34, 1.15, 19.661], [3.774, 6.565, 16.608], [6.263, 9.348, 17.812], [2.666, 3.953, 15.864], [1.866, 4.057, 12.16], [3.016, 1.127, 17.468], [9.561, 0.005, 19.519], [0.453, 9.176, 13.569], [7.874, 2.751, 17.84], [8.37, 6.174, 12.771], [0.607, 2.921, 13.448], [1.204, 10.316, 11.858], [10.003, 3.688, 17.876], [4.446, 8.877, 14.017], [2.341, 1.613, 12.665], [5.97, 0.299, 10.427], [5.389, 5.324, 16.232], [0.812, 0.887, 19.036], [6.03, 3.11, 14.011]]}, "structure_after_r2SCAN": {"cell_angstrom": [10.5, 10.5, 29.0], "elements": "O Si Si O Si Si O O O O O O O O Si Si O Si O O Si O Si O O O O O O O O O Si Si Si Si O Si O O O O O O O O O Si Si Si O O Si O Si Si Si O O Si O Si O O O O O O O O Si O O O O Hf O Hf Hf O O Hf O O Hf O O O O O O O O O Hf O O O O Hf Hf O Hf Hf Hf O O Hf O Hf O O Hf Hf Hf O Hf O Hf Hf O Hf O O O O O O O O O O O O Hf O O Hf O O Hf Hf O O O O O O Ga O O Ga O Lu O Lu Lu O Ga O O Ga O Lu", "tags": "00111101010010011110101010000111100000111001111110000100010111100000100121211221211121122222111212121221122221222221121211111112212111122221121211111111111111111111", "positions_angstrom": [[3.792, 8.636, 7.846], [7.759, 6.128, 6.112], [9.82, 1.024, 9.547], [10.267, 1.32, 12.677], [10.51, 8.741, 9.145], [4.736, 9.869, 10.886], [2.529, 9.743, 5.916], [4.538, 4.978, 10.071], [0.84, 8.974, 7.72], [9.658, 7.362, 9.085], [9.82, 1.981, 8.248], [0.315, 0.647, 6.228], [0.931, 8.775, 10.435], [5.934, 2.507, 5.822], [5.158, 8.145, 8.587], [8.968, 2.021, 12.074], [1.263, 10.388, 16.003], [3.155, 1.209, 9.231], [4.609, 3.698, 15.375], [5.305, 6.587, 8.204], [8.551, 1.42, 14.968], [7.894, 6.068, 7.724], [5.524, 3.954, 10.852], [7.062, 10.428, 5.776], [6.254, 2.894, 9.924], [6.581, 5.103, 5.664], [7.075, 1.338, 7.974], [5.059, 8.904, 5.539], [7.426, 7.683, 5.704], [5.057, 8.441, 10.163], [4.357, 9.739, 12.423], [8.628, 1.59, 10.572], [8.374, 4.973, 11.658], [0.003, 4.905, 6.251], [1.467, 10.311, 7.001], [2.9, 5.617, 6.046], [6.392, 8.9, 7.844], [5.436, 4.038, 6.13], [4.635, 3.224, 12.053], [3.145, 7.42, 14.044], [9.261, 3.682, 12.209], [0.161, 3.307, 6.098], [8.515, 2.015, 5.925], [6.753, 4.528, 11.79], [8.718, -0.147, 14.597], [0.702, 1.109, 10.314], [3.014, 2.578, 10.098], [2.561, 6.707, 15.329], [6.072, 1.446, 9.23], [7.073, 1.446, 6.356], [10.377, 5.223, 7.85], [4.625, 1.343, 8.554], [3.629, 8.592, 6.21], [8.713, 5.144, 10.092], [6.535, 8.962, 6.205], [9.963, 1.967, 6.628], [4.356, 5.309, 8.469], [6.068, 4.065, 17.593], [9.2, 5.596, 5.53], [2.976, 2.894, 11.698], [3.312, 10.473, 10.306], [2.838, 10.127, 16.361], [9.431, 9.997, 9.158], [1.372, 5.433, 5.578], [4.016, 4.548, 5.458], [2.956, 5.472, 7.671], [5.168, 4.098, 7.745], [2.117, 0.875, 8.075], [9.796, 9.077, 17.715], [3.246, 7.139, 5.638], [9.157, 5.873, 8.703], [9.9, 2.409, 15.067], [4.604, 7.236, 23.391], [9.503, 6.529, 18.256], [1.107, 10.05, 23.346], [10.029, 4.766, 19.173], [6.739, 6.868, 18.904], [1.106, 3.431, 21.856], [4.607, 8.682, 21.869], [1.802, 2.479, 15.423], [6.358, 4.846, 21.374], [8.043, 7.874, 17.645], [6.757, 5.026, 14.653], [7.775, 1.866, 13.173], [4.606, 3.43, 21.858], [3.004, 3.703, 17.648], [8.07, 4.049, 19.565], [6.358, 10.095, 21.384], [1.106, 4.796, 23.331], [8.104, 10.05, 23.345], [8.108, 4.797, 23.331], [2.856, 4.844, 21.375], [4.619, 3.637, 19.75], [8.802, 7.723, 15.62], [0.788, 7.768, 18.025], [8.104, 1.992, 23.387], [7.234, 2.22, 15.547], [8.104, 7.237, 23.389], [1.323, 7.537, 16.084], [6.355, 6.092, 22.961], [4.533, 2.31, 18.116], [4.604, 1.99, 23.389], [1.106, 8.684, 21.871], [2.738, 10.283, 19.278], [2.816, 4.815, 19.296], [2.857, 2.316, 21.574], [9.856, 7.569, 21.579], [8.106, 8.683, 21.87], [9.855, 10.096, 21.389], [6.228, 5.062, 19.339], [6.355, 7.569, 21.578], [2.855, 10.097, 21.386], [9.855, 6.091, 22.961], [9.854, 0.849, 22.97], [2.856, 6.092, 22.961], [8.182, 1.05, 19.347], [7.502, 6.856, 14.316], [1.106, 1.992, 23.386], [0.443, 1.857, 16.757], [6.355, 0.845, 22.968], [1.291, 8.796, 19.73], [10.226, 9.209, 15.12], [4.36, 6.135, 19.077], [4.582, 8.922, 19.631], [9.132, 0.986, 16.771], [6.156, 1.319, 17.83], [1.952, 5.228, 15.059], [9.855, 2.317, 21.575], [4.61, 10.048, 23.343], [8.128, 9.012, 19.664], [4.607, 4.796, 23.331], [6.422, 6.856, 16.482], [3.966, 9.79, 15.322], [1.338, 6.019, 18.833], [6.426, -0.104, 19.28], [9.857, 4.844, 21.373], [6.354, 2.317, 21.575], [8.105, 3.431, 21.856], [2.856, 7.57, 21.579], [1.152, 3.677, 19.813], [4.921, 7.703, 17.905], [2.856, 0.847, 22.969], [2.896, 8.951, 17.613], [1.106, 7.236, 23.39], [6.09, 7.996, 13.836], [4.392, 0.997, 19.62], [3.858, 6.469, 16.418], [6.372, 9.161, 17.675], [2.865, 3.86, 15.782], [2.072, 4.114, 12.149], [3.187, 0.903, 17.366], [9.642, -0.128, 19.281], [0.567, 9.101, 13.492], [7.905, 2.513, 17.679], [8.491, 6.204, 12.687], [0.864, 2.984, 13.465], [1.371, 10.275, 11.813], [10.006, 3.454, 17.696], [4.427, 8.692, 13.876], [2.49, 1.657, 12.625], [5.975, 0.353, 10.457], [5.548, 5.201, 16.093], [0.809, 0.741, 18.723], [6.174, 3.147, 13.877]]}, "run_times": ["melt and quench of 2 cells with the learned potential PET-MAD, 64 runs (164 atoms): 2,019 to 6,539 s each on 4 vCPUs (AMD EPYC, Intel Xeon).", "r²SCAN relaxation, 128 runs (164 atoms): 152 to 1,283 s each on 16 vCPUs (AMD EPYC, Intel Xeon).", "HSE06 single point, 3 runs (164 atoms): 629 to 732 s each on 16 vCPUs (AMD EPYC)."]}